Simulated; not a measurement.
{"reaction": "SiMe3Cl + HF → SiMe2FCl + CH4", "what": "Exchange of Me in chlorotrimethylsilane with HF, in the gas", "ligands": {"Me": "methyl"}, "about": "Each species is calculated as one uncharged molecule in vacuum, in its lowest form found, whatever its form in a real solid, liquid or vapour. Molecules are chosen to fill series, and some have never been made.", "series": ["Exchange of Me in SiMe3Z with HF, in the gas", "Exchange of Me in SiMe3Cl with a co-reactant, in the gas"], "method": {"program": "The DFT code, in Gaussian basis sets, with all electrons and scalar relativity (X2C).", "structures": "Shapes, conformers and spins were searched with the learned potential OrbMol-v2. The lowest few of each spin were then relaxed in PBE0-D3(BJ), which also gave the harmonic vibrations. That used x2c-TZVPPall on C and H, and the energies' basis on other atoms.", "energies": "Single points on those structures, each with a search for lower electronic states, in x2c-TZVPPall (quadruple zeta from K on) with added diffuse functions, and with no counterpoise correction. Open shells are unrestricted, and so is a singlet where that lowers it. Each species has the spin that is lowest in ωB97M-V, which is the main method. ωB97M(2) is a double hybrid.", "CCSD(T)": "On restricted Hartree–Fock orbitals, in x2c-TZVPPall, plus MP2's change on going to x2c-QZVPPall with added diffuse functions. Hf to Hg instead have cc-pwCVTZ-PP and cc-pwCVQZ-PP, with core potentials. The valence is correlated, with any shells just under it, and the rest is frozen. It isn't extrapolated to a complete basis.", "thermal_terms": "An ideal gas at 1 bar, of rigid rotors with PBE0-D3(BJ)'s unscaled harmonic vibrations. The entropy of modes under about 100 cm⁻¹ is damped by Grimme's formula. Only one conformer counts, so entropies and free energies of floppy molecules are rough. All the methods share these terms, and the spin–orbit shift.", "charges_and_bond_orders": "Intrinsic charges and spin populations come from the DFT code's own form of intrinsic atomic orbitals, and bond orders are Wiberg–Mayer indices in similar orbitals.", "spin_orbit_coupling": "Only degenerate radicals' first-order lowering is counted, from their PBE0 orbitals, or for a free atom from the DFT code's built-in PBE atom."}, "check_against_measurements": "On 30 measured exchange enthalpies (nearly all the mean, per ligand, of replacing all of a centre's halides, methyls or hydrides with HF or water), ωB97M-V is off by a mean of 5 kJ/mol (11%), and passes the marks that were set beforehand. Its changes between like molecules are 19% off, and 58 of the 58 clear ones have the right sign. The other methods' mean errors are PBE0-D3(BJ) 15% on 32, r²SCAN-D4 10% on 32, ωB97M(2) 9.7%, CCSD(T) 7.6%. Cases that the two ωB97M functionals were probably fitted to don't count for those.", "check_of_the_search": "Of 139 random reactions that were searched again, with 2.5 times the effort and other random starts, 0 of 263 species and 2 of 32 saddles came out over 4 kJ/mol lower. The largest fall in a barrier was 41 kJ/mol (13%). The reaction enthalpies moved by a mean of 0.1 kJ/mol (0.04%). That leaves out 1 whose repeat hadn't ended.", "products_less_reactants": {"enthalpy_at_298_K_kJ_per_mol": {"ωB97M-V": -144.9, "PBE0-D3(BJ)": -135.8, "r²SCAN-D4": -150.6, "ωB97M(2)": -144.8, "CCSD(T)": -145.4}, "agreement": "The 5 values agree on its sign. They span 15 kJ/mol, or 10% of ωB97M-V's.", "its_parts_kJ_per_mol": {"ωB97M-V electronic energy": -147.4, "spin–orbit shift": 0.0, "PBE0-D3(BJ) zero-point energy": 3.9, "heating to 298 K": -1.4}, "PBE0-D3(BJ)_entropy_at_298_K_J_per_mol_K": 5, "ωB97M-V_Gibbs_energy_at_1_bar_kJ_per_mol": {"298 K": -146, "500 K": -147, "700 K": -146}, "D3(BJ)_dispersion's_part_of_PBE0's_value_kJ_per_mol": 5.8}, "barrier": {"path": "One step, in the reactant's spin, in which one molecule of the co-reactant binds to the centre, and passes a hydrogen to the leaving ligand's donor atom. No other mechanism was searched, and one may be faster. Any complex of the two reactants isn't calculated here. Where a Lewis acid meets a base such as NH3 or H2O, the barrier from their complex can be higher by 100 kJ/mol or more.", "search": "It's the lowest found in 16 tries with the learned potential OrbMol-v2, refined in PBE0-D3(BJ). Only the potential's own saddle, which lies close by, was followed downhill to both sides.", "check_against_measurements": "This kind of step is unchecked, as the check had no such case. A check on 9 measured activation energies (of β-hydride elimination from alkyls of B, Al and Ga, and of the decay of SiH4, Si2H6 and GeH4) missed its marks, as only 5 gave a saddle in PBE0. With ωB97M-V added for such saddles, 9 of the same cases give one, and ωB97M-V is off by a mean of 10 kJ/mol (6.3%), and most on Si2H6, whose saddle lies under its products. Its changes between like molecules are 83% off, and too few are clear for a verdict.", "from_the_separate_reactants_to_the_saddle_without_tunnelling": {"enthalpy_at_298_K_kJ_per_mol": {"ωB97M-V": 131.5, "PBE0-D3(BJ)": 127.3, "r²SCAN-D4": 116.7, "ωB97M(2)": 140.7, "CCSD(T)": 146.6}, "agreement": "The 5 values agree on its sign. They span 30 kJ/mol, or 23% of ωB97M-V's.", "its_parts_kJ_per_mol": {"ωB97M-V electronic energy": 137.3, "spin–orbit shift": 0.0, "PBE0-D3(BJ) zero-point energy": -0.3, "heating to 298 K": -5.5}, "PBE0-D3(BJ)_entropy_at_298_K_J_per_mol_K": -141, "ωB97M-V_Gibbs_energy_at_1_bar_kJ_per_mol": {"298 K": 173, "500 K": 203, "700 K": 234}, "D3(BJ)_dispersion's_part_of_PBE0's_value_kJ_per_mol": -6.1}, "saddle_in_PBE0-D3(BJ)": {"imaginary_wavenumber_cm⁻¹": 831, "breaking": [{"bond": "F–H", "length_Å": 1.24, "order": 0.28}, {"bond": "Si–C", "length_Å": 2.129, "order": 0.46}], "forming": [{"bond": "C–H", "length_Å": 1.287, "order": 0.45}, {"bond": "Si–F", "length_Å": 1.967, "order": 0.26}], "moving_hydrogen's_intrinsic_charge_e": 0.36, "centre's_intrinsic_charge_e": 1.34, "atoms_Å": "Si 0.000 0.000 0.000; C 1.657 -0.443 0.705; H 2.433 0.197 0.288; H 1.647 -0.306 1.789; H 1.877 -1.491 0.508; C -1.345 1.027 1.292; H -1.481 2.073 1.611; H -2.270 0.724 0.810; H -1.158 0.447 2.190; C -0.377 0.067 -1.814; H -1.391 0.442 -1.969; H 0.315 0.735 -2.325; H -0.328 -0.934 -2.241; Cl -1.069 -1.797 0.499; F 0.568 1.882 -0.075; H -0.402 1.627 0.654"}}, "rates": {"method": "Transition-state theory for this one path, with no tunnelling or recrossing, for a free precursor molecule in 100 Pa of the co-reactant. It's capped where the step or its reverse would outrun the collisions of hard spheres 5 Å across. Where the two bind by over about 90 kJ/mol, most of the precursor can be held as their complex, and reacts more slowly than this. It's the forward rate alone, in the high-pressure limit, so a small molecule at a reactor's pressure can be far slower, and a surface far faster. The rates aren't checked against measurements, and an error of 10 kJ/mol changes one 8-fold at 300 °C. The methods share their entropies, whose error can be tenfold too, and isn't in the spread.", "200 °C": {"log10_of_the_rate_per_s": {"ωB97M-V": -12.0, "PBE0-D3(BJ)": -11.6, "r²SCAN-D4": -10.4, "ωB97M(2)": -13.0, "CCSD(T)": -13.7}, "spread_across_methods_in_powers_of_ten": 3.3, "in_ωB97M-V": {"set_by": "the saddle", "ΔH_kJ_per_mol": 131, "log10_of_the_prefactor_of_exp(−ΔH/RT)_per_s": 2.4}}, "300 °C": {"log10_of_the_rate_per_s": {"ωB97M-V": -9.5, "PBE0-D3(BJ)": -9.1, "r²SCAN-D4": -8.1, "ωB97M(2)": -10.3, "CCSD(T)": -10.8}, "spread_across_methods_in_powers_of_ten": 2.7, "in_ωB97M-V": {"set_by": "the saddle", "ΔH_kJ_per_mol": 130, "log10_of_the_prefactor_of_exp(−ΔH/RT)_per_s": 2.4}}, "400 °C": {"log10_of_the_rate_per_s": {"ωB97M-V": -7.7, "PBE0-D3(BJ)": -7.4, "r²SCAN-D4": -6.5, "ωB97M(2)": -8.4, "CCSD(T)": -8.8}, "spread_across_methods_in_powers_of_ten": 2.3, "in_ωB97M-V": {"set_by": "the saddle", "ΔH_kJ_per_mol": 131, "log10_of_the_prefactor_of_exp(−ΔH/RT)_per_s": 2.5}}}, "species": [{"species": "SiMe3Cl", "name": "chlorotrimethylsilane", "formula": "C3H9ClSi", "spin": "singlet", "starts_relaxed": {"by the learned potential": 16, "by DFT, until clearly higher": 1}, "in_PBE0-D3(BJ)": {"bonds_to_the_centre": [{"ligand": "Me", "count": 3, "distances_Å": {"Si–C": 1.862}, "bond_order": 0.89, "relaxed_force_constant_N_per_m": 295, "ligand's_intrinsic_charge_e": -0.28}, {"ligand": "Cl", "count": 1, "distances_Å": {"Si–Cl": 2.082}, "bond_order": 0.85, "relaxed_force_constant_N_per_m": 248, "ligand's_intrinsic_charge_e": -0.37}], "angles_degrees": {"C–Si–C": [112], "C–Si–Cl": [107]}, "centre's_charge_e": {"intrinsic": 1.21, "Bader": 2.86}, "dipole_moment_D": 2.26, "highest_filled_level_eV": -8.34, "orbital_gap_eV": 8.03, "zero_point_energy_kJ_per_mol": 295.1, "entropy_at_298_K_J_per_mol_K": 362, "strongest_harmonic_infrared_bands_[cm⁻¹,km/mol]": [[482, 52], [641, 30], [770, 38], [866, 319], [1277, 99]], "atoms_Å": "Si 0.000 0.000 0.000; C 1.773 -0.125 0.554; H 2.286 0.829 0.408; H 1.833 -0.386 1.612; H 2.305 -0.889 -0.016; C -0.949 1.240 1.014; H -0.528 2.240 0.884; H -1.997 1.269 0.712; H -0.908 0.988 2.075; C -0.125 0.365 -1.821; H -1.167 0.388 -2.143; H 0.324 1.336 -2.047; H 0.395 -0.395 -2.407; Cl -0.879 -1.860 0.319"}}, {"species": "HF", "name": "hydrogen fluoride", "formula": "HF", "smiles": "F", "spin": "singlet"}, {"species": "SiMe2FCl", "name": "chlorofluorodimethylsilane", "formula": "C2H6ClFSi", "spin": "singlet", "starts_relaxed": {"by the learned potential": 16, "by DFT, until clearly higher": 1}, "in_PBE0-D3(BJ)": {"bonds_to_the_centre": [{"ligand": "Me", "count": 2, "distances_Å": {"Si–C": 1.846}, "bond_order": 0.87, "relaxed_force_constant_N_per_m": 310, "ligand's_intrinsic_charge_e": -0.28}, {"ligand": "F", "count": 1, "distances_Å": {"Si–F": 1.599}, "bond_order": 0.66, "relaxed_force_constant_N_per_m": 509, "ligand's_intrinsic_charge_e": -0.56}, {"ligand": "Cl", "count": 1, "distances_Å": {"Si–Cl": 2.057}, "bond_order": 0.88, "relaxed_force_constant_N_per_m": 272, "ligand's_intrinsic_charge_e": -0.35}], "angles_degrees": {"C–Si–C": [115], "C–Si–Cl": [109], "C–Si–F": [108], "Cl–Si–F": [106]}, "centre's_charge_e": {"intrinsic": 1.47, "Bader": 3.0}, "dipole_moment_D": 2.44, "highest_filled_level_eV": -8.72, "orbital_gap_eV": 8.39, "zero_point_energy_kJ_per_mol": 206.4, "entropy_at_298_K_J_per_mol_K": 354, "strongest_harmonic_infrared_bands_[cm⁻¹,km/mol]": [[506, 63], [820, 116], [853, 140], [918, 164], [1284, 78]], "atoms_Å": "Si 0.000 0.000 0.000; C 0.575 -1.755 -0.023; H -0.199 -2.418 0.368; H 1.468 -1.872 0.592; H 0.813 -2.065 -1.042; C -1.502 0.347 -1.015; H -1.769 1.403 -0.955; H -2.351 -0.241 -0.662; H -1.320 0.096 -2.063; F 1.191 0.928 -0.526; Cl -0.359 0.564 1.946"}}, {"species": "CH4", "name": "methane", "formula": "CH4", "smiles": "C", "spin": "singlet"}], "run_times": ["search over shapes, conformers and spins, with the learned potential OrbMol-v2, 4 runs (2 to 14 atoms): 10 to 68 s each on 4 vCPUs (AMD EPYC).", "PBE0-D3(BJ) relaxations and vibrations, in the DFT code, 4 runs (2 to 14 atoms): 4 to 34 s each on 4 vCPUs (AMD EPYC).", "single points in four functionals, with PBE0's charges and bond orders, in the DFT code, 4 runs (2 to 14 atoms): 9 to 51 s each on 4 vCPUs (AMD EPYC).", "CCSD(T) in a triple-zeta basis, and MP2 in a quadruple-zeta one, in the DFT code, 3 runs (11 to 16 atoms): 21 to 56 s each on 16 vCPUs (AMD EPYC).", "CCSD(T) in a triple-zeta basis, and MP2 in a quadruple-zeta one, in the DFT code, 2 runs (2 to 5 atoms): 3 to 5 s each on 4 vCPUs (AMD EPYC).", "search for the saddle point, with the learned potential OrbMol-v2 (16 atoms): 182 s on 4 vCPUs (AMD EPYC).", "PBE0-D3(BJ) saddle search and vibrations, in the DFT code (16 atoms): 31 s on 8 vCPUs (AMD EPYC).", "single points in four functionals, with PBE0's charges and bond orders, in the DFT code (16 atoms): 41 s on 8 vCPUs (AMD EPYC)."]}